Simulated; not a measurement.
{"formula": "Sc6MoAs2", "space_group": "P-62m", "property": "electric field gradients and quadrupole couplings", "method": {"name": "r²SCAN", "program": "dft", "known_error": "In our tests on 74 crystals, 83 quadrupole couplings of various elements lay typically 10% from the measured ones, and within 25% four times in five, though small ones can be far off."}, "notes": ["The gradients are for atoms at rest. Vzz is the tensor's principal value of largest size. A coupling is the size of eQVzz/h, for the isotope's tabulated quadrupole moment Q (Stone, IAEA, INDC(NDS)-0833, 2021). A site's number counts its element's sites in the structure's order."], "caution": "Some of these results are doubtful; see the notes after them.", "structure": {"cell": {"a": 7.31, "c": 4.016}, "sites": [["Sc", "3f", 0.4089, 0, 0], ["Sc", "3g", 0.7536, 0, 0.5], ["Mo", "1a", 0, 0, 0], ["As", "2d", "1/3", "2/3", 0.5]], "relaxed_in": "r²SCAN", "starting_structure": "a guess, made by putting other elements into another crystal's structure, and relaxing or resizing it with learned potentials"}, "values": {"sites": {"Sc1": {"Vzz_1e21_V_per_m2": -3.9, "asymmetry": 0.09, "isotope": "45Sc", "quadrupole_coupling_size_MHz": 20.8, "highest_NQR_line_MHz": 4.44}, "Sc2": {"Vzz_1e21_V_per_m2": 0.77, "asymmetry": 0.49, "isotope": "45Sc", "quadrupole_coupling_size_MHz": 4.08, "highest_NQR_line_MHz": 0.854}, "Mo": {"Vzz_1e21_V_per_m2": 11.7, "asymmetry": 0.0, "isotope": "95Mo", "quadrupole_coupling_size_MHz": 6.21, "highest_NQR_line_MHz": 1.86}, "As": {"Vzz_1e21_V_per_m2": 1.1, "asymmetry": 0.0, "Vzz_axis": "along c", "isotope": "75As", "quadrupole_coupling_size_MHz": 8.28, "highest_NQR_line_MHz": 4.14}}}, "ground_state": {"method": "r²SCAN", "program": "dft", "energy_above_hull_meV_per_atom": 0, "magnetic_order": "none"}, "notes_on_the_results": {"notes": ["By Löwdin's projections, As's p orbital along the axis of Vzz holds 1.41 electrons, and the two across it 1.41 each on average. These counts move charge from anions to cations, so they compare only between sites with like neighbours, and to about 0.03 electron. In our tests an imbalance of under 0.2 electron followed the gradient poorly.", "At Sc1, Sc2 and Mo, a coarser mesh of k-points may change the gradient by up to a quarter, or by 0.04 × 10²¹ V/m² where it is small."]}, "run_times": {"this_property": ["r²SCAN single point with electric field gradients (9 atoms, 2,420 k-points): 17 s on 16 vCPUs (AMD EPYC).", "r²SCAN single point with electric field gradients (9 atoms, 1,296 k-points): 28 s on 4 vCPUs (AMD EPYC).", "r²SCAN single point (9 atoms, 588 k-points): 26 s on 4 vCPUs (AMD EPYC).", "Together these used 8.1 vCPU-minutes."]}}